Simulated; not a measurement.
{"step": "Rh(cod)(Cp)* → Rh(Cp)* + cod*", "covered_by": "NH*, 6 in the cell, or 3.8 a nm²", "abbreviations": {"cod": "1,5-cyclooctadiene, C8H12", "Cp": "cyclopentadienyl, C5H5"}, "face": "Rh(111)", "about": "Part of a network of reactions for the thermal atomic layer deposition of Rh on itself. The slab was cut from the crystal at rev-vdW-DF2's lattice (a = 3.811 Å), and is 6.6 Å thick, with its lowest 50% of atoms held. In rev-vdW-DF2's tests of this slab with Cl, CO and an adatom, a finer k-mesh than the energies' moved an energy of adsorption by up to 0.01 eV (0.6%), a wider cell (where the site was the same) by 0.04 eV (2.1%), and more held layers by 0.06 eV (3.0%), where the percentages are of those energies' mean size. The clean slab has no moment in rev-vdW-DF2, but r²SCAN+rVV10 has a magnetic state that is 3 meV an atom lower, which isn't used.", "method": "Plane-wave PAW DFT in our DFT code. rev-vdW-DF2 made the structures and vibrations, from starts that learned potentials proposed, and r²SCAN+rVV10, optB88-vdW and RPBE are single points on those structures. optB88-vdW is close kin to rev-vdW-DF2, so their agreement shows little. RPBE has no dispersion, so it binds large fragments too weakly, to the slab and to each other. A star marks what is adsorbed. Energies are electronic, with no zero-point energy unless they say so. PET-MAD ran with D3 dispersion. The slab is Rh100, with its lowest 50 atoms held, in a cell of 1.57 nm² by 25 Å, with a dipole correction. Its k-mesh is 2×2 shifted for structures and 3×3 for energies, which are extrapolated from a Gaussian smearing of 0.2 eV. Each energy had a search for lower electronic states. rev-vdW-DF2's also tested for a magnet, and the other methods have spin only where it found one. In a bond or a structure the slab's atoms are marked (s) and the layer's (l), and z is from the slab's highest atom under the layer alone. Atoms count as bonded within 1.22 times the sum of their covalent radii plus 0.1 Å, and hollows of different stacking aren't told apart. Wavenumbers are with the slab held still, so by the reduced mass the stretch of a bond to one of its atoms is too low, by up to about half where that atom is much the lighter. The layer is held still too, so the stretch of a heavy atom's bond to one of its light atoms can be several times too low. The layer's copies are spectators, and whatever the equation names is added to them. Every structure has that same count, which stay whole on the slab but are arranged anew, and its energy is taken against the layer alone, as its own search arranged it, which needn't be the lowest way. What is added can squeeze the spectators into the rest of a small cell, which can cost more than on a wide face at this coverage. Only a metal atom that is added, bare or in a complex, may bond to spectators, and not if one of its ligands is their like. Any other bond to one counts as another species, and so as another step. Whether such a layer would form, or last at a process's temperature, isn't tested here. Each reactant and product is at its lowest found, in a cell of its own with the whole layer. But Rh(cod)(Cp)* was sought by landing the free molecule, so a lower form may lie behind a barrier. A path may pass through such a form, and the values still count from the given one.", "the_layer_alone_in_rev-vdW-DF2": {"copies_by_their_bonds": {"N to 3 Rh": 6}}, "search": "The learned potential PET-MAD began 32 scans, tried tops in 80 further arrangements of the spectators, and refined the lowest. DFT tried 3 of its lowest paths, and a lower one may exist. Moves between sites, of the spectators too, are taken to be faster than the step.", "known_errors": ["Against 15 barriers of small molecules on Ru, Rh, Ir and NiAl, derived from measurements (three are those of functionals that match molecular beams, one of them RPBE), the mean absolute error was 0.41 eV (46% of the mean size) in rev-vdW-DF2, 0.50 (55%) in r²SCAN+rVV10, 0.35 (39%) in optB88-vdW and 0.16 (18%) in RPBE. On average rev-vdW-DF2 put the 7 from the gas 0.56 eV (77%) too low, the 5 splittings on the surface 0.29 eV (31%) too low and the 3 recombinations 0.28 eV (22%) too high. In rev-vdW-DF2, 29 differences between them of over 0.2 eV (0.87 on average) were 58% off, and 86% had the right sign. So rev-vdW-DF2 missed our pass mark (0.2 eV and 25%, with differences under 50% off and 85% right in sign). RPBE met it. Trends between faces are barely tested. No measured case had a halogen, a precursor or a large ligand, or was on Mo or a silicide.", "In all 26 whole reactions that were checked against tabulated enthalpies (of metal halides, carbonyls and RuO₄), all four methods put the way from the gaseous precursor to the film too far uphill, by a mean 1.6 to 1.9 eV a molecule (47% to 57% of the mean size). Their spread doesn't show this error, and how it's shared among the steps is unknown.", "That check is of clean faces. Among spectators only two values were checked, water's binding among O on Ru and CO's barrier to burning among O on Rh (with 0.44 of a layer, against the measured 0.5), and the mean absolute error was 0.18 eV (20% of the mean size) in rev-vdW-DF2, 0.33 (37%) in r²SCAN+rVV10, 0.18 (21%) in optB88-vdW and 0.27 (30%) in RPBE. These are too few for a pass.", "A lower arrangement may exist. A fragment that is no step's reactant has seldom had such a start.", "Of 161 random states and tops on covered faces, a search twice as long from another seed found one lower by over 0.1 eV for 29 (18%), by 1.12 eV at most, and only a higher one for 25. It found one for 1 of the 2 that had none.", "In 14 random cases with no spin in the narrower cells, VASP's r²SCAN+rVV10 gave the saddles' heights over their two ends within 0.008 eV of this program's on average (1.0% of their mean size), and 0.04 eV at worst."], "outcome": "The top is a saddle that was converged on DFT's forces, with a negative curvature along its mode. DFT relaxations from its two sides gave the structures before and after it. Those could stop at 0.05 eV/Å, so either may be a shelf and no true minimum. It's the highest point of a path of several stages, not all of which DFT followed. The reactants are still whole on both sides of this saddle, so it only changes how they're bound. A further search went on from there towards the products, and its top lies 0.96 eV lower in rev-vdW-DF2.", "top_above_the_reactants_eV": {"covered": {"rev-vdW-DF2": 1.94, "r²SCAN+rVV10": 1.85, "optB88-vdW": 1.97, "RPBE": 2.71, "range": "0.86 eV, 41% of their mean size (0.12 eV without RPBE)"}, "clean": {"rev-vdW-DF2": 1.72, "r²SCAN+rVV10": 1.81, "optB88-vdW": 1.58, "RPBE": 2.06}}, "top_above_the_free_molecule_eV": {"covered": {"rev-vdW-DF2": 0.94, "r²SCAN+rVV10": 0.62, "optB88-vdW": 0.77, "RPBE": 3.0, "range": "2.38 eV, 179% of their mean size (0.32 eV without RPBE)", "signs": "agree"}, "clean": {"rev-vdW-DF2": 0.18, "r²SCAN+rVV10": -0.12, "optB88-vdW": 0.08, "RPBE": 2.24}}, "rise_of_the_top_from_the_clean_face_eV": {"rev-vdW-DF2": 0.76, "r²SCAN+rVV10": 0.75, "optB88-vdW": 0.69, "RPBE": 0.76, "range": "0.07 eV, 9% of their mean size (0.07 eV without RPBE)", "signs": "agree"}, "rates": {"about": "By transition-state theory, at kT/h over the highest in free energy of the top and the two sides, with no tunnelling, diffusion or count of equivalent paths. Where two fragments meet, a constant is per site, and is to be multiplied by both coverages. The adsorbate's atoms vibrate harmonically on a rigid slab, with imaginary modes and those under 50 cm⁻¹ raised to that, which understates the entropy of what is loosely bound. They leave out the layer's own vibrations and the entropy of its arrangements. The products apart have no energy here, so no rise to them is counted.", "°C": [200, 300, 400], "forward": {"rev-vdW-DF2_zero_point_change_to_the_top_eV": -0.21, "rev-vdW-DF2_prefactor_over_the_top_at_300_°C_per_s": "1.4e+13", "log10_rate_constant_per_s": {"rev-vdW-DF2": [-5.4, -2.1, 0.3], "r²SCAN+rVV10": [-4.4, -1.2, 1.0], "optB88-vdW": [-5.6, -2.3, 0.1], "RPBE": [-13.6, -8.8, -5.5], "range": [9.2, 7.6, 6.5], "range_without_RPBE": [1.2, 1.1, 0.9]}}, "from_the_gas": {"about": "Of an ideal gas that is trapped at every collision, and then either leaves or takes this step, on 15 sites a nm². It assumes a free way to where the path begins, which may be a ready hole in the layer, so the real chance may be orders of magnitude lower.", "collisions_per_site_and_s_at_10_Pa": [4900.0, 4400.0, 4100.0], "log10_chance_per_collision_if_the_way_in_is_free": {"rev-vdW-DF2": [-13.1, -11.4, -10.3], "r²SCAN+rVV10": [-9.7, -8.6, -7.9], "optB88-vdW": [-11.3, -10.0, -9.0], "RPBE": [-35.0, -29.5, -25.7], "range": [25.3, 20.9, 17.8], "range_without_RPBE": [3.4, 2.8, 2.4]}}}, "in_rev-vdW-DF2": {"apart": {"Rh(cod)(Cp)*": "no bond to the slab"}, "along_the_path": {"before": {"eV_against_the_top_on_the_structures_mesh": -1.56, "parting_Rh1–C14_Å": 2.12, "bonded": "no bond to the slab"}, "top": {"eV_against_the_top_on_the_structures_mesh": 0.0, "parting_Rh1–C14_Å": 2.15, "bonded": "C to 1 Rh (×2); H to 1 Rh"}, "after": {"eV_against_the_top_on_the_structures_mesh": -1.08, "parting_Rh1–C14_Å": 2.23, "bonded": "Rh to 1 Rh; C to 1 Rh (×2)"}}, "at_the_top": {"bonds_to_the_slab_Å": {"C12–Rh(s)": [2.12], "C14–Rh(s)": [2.41], "H15–Rh(s)": [1.87]}, "own_bonds_Å": {"C2–C4": 1.35, "C4–C6": 1.5, "C6–C9": 1.54, "Rh1–C12": 2.35, "C9–C12": 1.53, "Rh1–H13": 1.88, "C12–H13": 1.19, "Rh1–C14": 2.15, "C12–C14": 1.46, "C14–H15": 1.17, "C14–C16": 1.51, "C2–C19": 1.5, "C16–C19": 1.55, "Rh1–C22": 2.21, "Rh1–C24": 2.25, "C22–C24": 1.44, "Rh1–C26": 2.27, "C24–C26": 1.42, "Rh1–C28": 2.25, "C26–C28": 1.43, "Rh1–C30": 2.22, "C22–C30": 1.43, "C28–C30": 1.43}, "bader_charge_e": 0.09, "bader_charges_e": {"Rh1": 0.41, "C2": -0.04, "C4": -0.05, "C6": 0.04, "C9": 0.04, "C12": -0.15, "C14": -0.22, "C16": 0.05, "C19": 0.05, "C22": -0.09, "C24": -0.08, "C26": -0.1, "C28": -0.08, "C30": -0.09}, "work_function_eV": {"the_layer_alone": 4.21, "with_it": 3.38}, "moment_of_the_cell_μB": 0.45, "wavenumbers_cm-1": "181i 28 42 47 57 76 85 105 124 131 142 177 200 240 250 262 294 307 324 373 408 460 506 521 562 612 639 671 721 758 774 778 785 792 798 808 812 855 858 861 874 884 939 970 974 976 992 995 1027 1030 1047 1071 1100 1106 1134 1167 1172 1200 1234 1240 1252 1273 1289 1307 1313 1316 1323 1331 1381 1387 1400 1403 1409 1417 1459 1602 2104 2220 2817 2837 2894 2937 2947 2952 2973 2996 3027 3039 3046 3058 3121 3139 3144", "to_the_nearest_spectators_Å": ["H13–N(l) 2.90", "H17–H(l) 3.27", "H25–N(l) 3.61"], "structure_Å": "Rh1 0.00 0.00 3.25; C2 2.07 0.76 5.16; H3 1.87 -0.05 5.86; C4 1.16 1.76 5.07; H5 0.30 1.73 5.75; C6 1.26 2.99 4.20; H7 1.85 3.77 4.72; H8 0.24 3.41 4.11; C9 1.83 2.79 2.79; H10 1.56 3.69 2.21; H11 2.93 2.75 2.78; C12 1.29 1.56 2.05; H13 0.10 1.52 2.14; C14 1.90 0.25 2.26; H15 1.49 -0.66 1.66; C16 3.19 -0.04 3.01; H17 3.23 -1.13 3.15; H18 4.06 0.22 2.38; C19 3.34 0.68 4.38; H20 4.09 0.11 4.96; H21 3.76 1.68 4.22; C22 -1.16 -1.88 3.14; H23 -1.06 -2.59 2.31; C24 -2.10 -0.79 3.19; H25 -2.81 -0.53 2.40; C26 -1.93 -0.12 4.43; H27 -2.49 0.75 4.78; C28 -0.90 -0.80 5.16; H29 -0.53 -0.53 6.15; C30 -0.41 -1.88 4.35; H31 0.36 -2.60 4.63; Rh(s) 0.94 1.92 -0.01; Rh(s) 2.22 -0.37 -0.04; N(l) -1.80 3.49 1.19; H(l) 3.60 -4.23 2.19; N(l) -5.92 -1.93 1.24"}}, "notes": ["Rh(cod)(Cp)* is bound differently on the clean face (C to 1 Rh (×5)), so the two faces' values are of unlike states.", "On the clean face, the reactants are still whole on both sides of the saddle, so it only changes how they're bound.", "In RPBE the reactant lies above the free molecule at this structure, so barriers and rates from that state mean little there."], "doubts": ["Some of these results are doubtful; see the notes after them."], "notes_on_the_results": {"doubts": ["The top has a moment, but r²SCAN+rVV10 would make the whole slab a magnet. So that method ran without spin, and its energy includes rev-vdW-DF2's change with spin, of -0.01 eV."]}, "run_times": ["a search for a fragment's layers with the learned potential PET-MAD (162 atoms): 2,649 s on 16 vCPUs (AMD EPYC).", "anneals by molecular dynamics, and relaxations with a learned potential, and not DFT (112 atoms): 134 s on one shared H100.", "relaxations with a learned potential, and not DFT (112 atoms): 1 s on one shared H100.", "rev-vdW-DF2 relaxation of a slab in our DFT code, 4 runs (112 atoms): 78 to 91 s each on 16 vCPUs (AMD EPYC).", "rev-vdW-DF2 single point on a slab in our DFT code, with a search for lower electronic states, 4 runs (112 to 143 atoms): 61 to 1,188 s each on 16 vCPUs (AMD EPYC).", "a search for a fragment's poses with the learned potential PET-MAD (131 atoms): 1,422 s on 16 vCPUs (AMD EPYC).", "a search for a step's saddles with the learned potential PET-MAD, 3 runs (131 to 143 atoms): 4,290 to 5,758 s each on 16 vCPUs (AMD EPYC, Intel Xeon).", "a search for a fragment's poses among spectators with the learned potential PET-MAD (143 atoms): 599 s on 16 vCPUs (Intel Xeon).", "rev-vdW-DF2 search for a saddle and its ends in our DFT code, with the learned potential PET-MAD choosing the steps, 2 runs (143 atoms): 6,336 to 7,760 s each on 16 vCPUs (AMD EPYC, Intel Xeon).", "r²SCAN+rVV10 single point on a slab in our DFT code, with a search for lower electronic states, 2 runs (112 to 143 atoms): 282 to 530 s each on 16 vCPUs (AMD EPYC).", "optB88-vdW single point on a slab in our DFT code, with a search for lower electronic states (112 atoms): 129 s on 16 vCPUs (AMD EPYC).", "RPBE single point on a slab in our DFT code, with a search for lower electronic states (112 atoms): 79 s on 16 vCPUs (AMD EPYC).", "rev-vdW-DF2 single point on a slab in our DFT code, with a search for lower electronic states (143 atoms): 1,256 s on 32 vCPUs (Intel Xeon).", "optB88-vdW single point on a slab in our DFT code, with a search for lower electronic states (143 atoms): 748 s on 32 vCPUs (Intel Xeon).", "RPBE single point on a slab in our DFT code, with a search for lower electronic states (143 atoms): 650 s on 32 vCPUs (Intel Xeon).", "rev-vdW-DF2 force constants of an adsorbate by finite differences in our DFT code, 6 runs (143 atoms): 1,948 to 5,016 s each on 16 vCPUs (AMD EPYC, Intel Xeon)."]}